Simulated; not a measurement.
{"formula": "Y4NiZn3", "space_group": "P4/mmm", "property": "relaxed structure and formation energy", "method": {"name": "r²SCAN", "program": "dft", "known_error": "On alloys and other crystals with few anions or none in our tests, it missed measured formation enthalpies by 0.05 eV per atom and volumes by 1.5% on average. Its competing phases and elements may have used any of our builds. Put on one zero, their energies agreed within 0.13 meV per atom in nine of ten, but about one magnetic run in fifty ended in another state."}, "notes": ["A learned potential took the relaxation's first steps, and DFT finished it. No distortion of lower symmetry was looked for, except any that an order of spins or orbitals brings, so the crystal may be unstable against one.", "The hull is built from a list of measured and predicted phases of these elements, in the same method. Most of those were relaxed by a learned potential and then loosely by DFT, which in a few left the potential's cell as it was.", "In our tests the cohesive energies of 22 transition metals missed by 0.4 eV per atom on average, and a compound carries its elements' errors in proportion.", "The states at the Fermi level are averaged over about 0.1 eV.", "A label such as Y1 counts that element's sites, in the structure's order.", "The formation energy is relative to hcp Y (ferromagnetic in r²SCAN, unlike the real metal; the moments lower that metal by about 40 meV per Y atom), ferromagnetic fcc Ni and hcp Zn.", "Our list of phases has no other structure of this formula, so none was compared."], "structure": {"cell": {"a": 3.508, "c": 14.108}, "sites": [["Y", "2g", 0, 0, 0.115], ["Y", "2g", 0, 0, 0.3721], ["Ni", "1c", 0.5, 0.5, 0], ["Zn", "1d", 0.5, 0.5, 0.5], ["Zn", "2h", 0.5, 0.5, 0.2454]], "relaxed_in": "r²SCAN", "before_relaxation": {"source": "a calculated one from the Alexandria database", "space_group": "P4/mmm", "cell": {"a": 3.53, "c": 14.141}, "sites": [["Y", "2g", 0, 0, 0.1153], ["Y", "2g", 0, 0, 0.372], ["Ni", "1c", 0.5, 0.5, 0], ["Zn", "1d", 0.5, 0.5, 0.5], ["Zn", "2h", 0.5, 0.5, 0.2455]]}}, "values": {"formation_energy_eV_per_atom": -0.367, "energy_above_hull_meV_per_atom": 15, "cohesive_energy_eV_per_atom": 3.56, "band_gap_eV": 0.0, "states_at_fermi_level_per_eV_per_atom": 0.75, "unenhanced_sommerfeld_coefficient_mJ_per_K2_per_mol_of_atoms": 1.77, "density_g_per_cm3": 5.84, "volume_Å3_per_atom": 21.7, "magnetic_order": "none", "dimensions_of_bonding": 3, "is_polar": false, "nearest_neighbours_Å": {"Y–Ni": 2.96, "Y–Zn": 3.06}, "neighbours": {"Y1": "4 Ni at 2.96 Å, 4 Zn at 3.09 Å and 6 Y (1 at 3.24, 4 at 3.51 and 1 at 3.63 Å)", "Y2": "8 Zn (4 at 3.06 and 4 at 3.07 Å) and 6 Y (4 at 3.51, 1 at 3.61 and 1 at 3.63 Å)", "Ni": "8 Y at 2.96 Å [cube]", "Zn1": "8 Y at 3.07 Å", "Zn2": "8 Y (4 at 3.06 and 4 at 3.09 Å)"}, "shortest_distances_of_other_pairs_Å": {"Ni–Zn": 3.46, "Ni–Ni": 3.51, "Zn–Zn": 3.51}, "lowest_mixture_of_other_formulas": [{"formula": "YZn", "space_group": "Pm-3m", "share_of_atoms": 0.75, "formation_energy_eV_per_atom": -0.385, "structure_is_from": "the Materials Project"}, {"formula": "YNi", "space_group": "Pnma", "share_of_atoms": 0.25, "formation_energy_eV_per_atom": -0.374, "structure_is_from": "the Materials Project"}], "energy_above_that_mixture_meV_per_atom": 15}, "notes_on_the_results": {"notes": ["The relaxed crystal is itself among the listed phases, one from Alexandria.", "No lower state came from starting with parallel or opposed spins."]}, "run_times": {"relaxation_and_ground_state": ["The learned potential PET-OMat, first guess at the structure, which DFT may not use (8 atoms): 6 s on 4 vCPUs (AMD EPYC).", "r²SCAN single point, 12 runs: from 6 s (8 atoms, 196 k-points, light settings) to 28 s (16 atoms, 98 k-points, spin-polarised, light settings) on 4 vCPUs (AMD EPYC), summing to 2.9 min.", "r²SCAN single point (16 atoms, 128 k-points, spin-polarised, light settings): 16 s on 16 vCPUs (AMD EPYC).", "r²SCAN relaxation (8 atoms, 256 k-points, 4 steps): 12 s on 4 vCPUs (AMD EPYC).", "r²SCAN relaxation (8 atoms, 512 k-points, 4 steps): 11 s on 16 vCPUs (AMD EPYC).", "r²SCAN single point with band energies (8 atoms, 256 k-points, bands at 141 k-points): 12 s on 4 vCPUs (AMD EPYC).", "Together these used 21 vCPU-minutes."]}}